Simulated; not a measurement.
{"pair": "Cd–W", "atomic_numbers": [48, 74], "series": ["Short-range repulsion between Cd and another atom", "Short-range repulsion between W and another atom"], "about": "The energy of two neutral atoms as they're pushed together, over that of the separate atoms in the same method. It sets how an ion scatters and slows in plasma etching, sputtering and implantation. Each value is that of the lowest electronic state found with the nuclei at rest. A real collision can be too fast to stay in that state, and can eject electrons, and in a solid the neighbours change the last few eV.", "method": "All-electron calculations in PySCF, spin-unrestricted, with scalar relativity (spin-free X2C), Gaussian nuclei, density fitting and no spin–orbit coupling. The basis is Dyall's uncontracted all-electron triple-zeta one, to which we added even-tempered diffuse functions, and d and f functions in its gaps. It has no counterpoise correction. Of the functionals, r²SCAN is the main one, and only ωB97M-V has a term for dispersion.", "search": "At each distance r²SCAN searched the spins and the numbers of filled σ, π, δ and φ orbitals, in the like double-zeta basis, with real orbitals and the symmetry C2v. It moved one electron at a time, tried the neighbouring distances' configurations and orbitals, and tried opposite spins on the two atoms. The other methods ranked up to twelve of its configurations within 2 eV of its lowest, in that basis. Its own lowest few and each of theirs were then run in the triple-zeta basis, where each method gives its lowest. They all start from r²SCAN's orbitals, so they can miss a state that it puts higher or lacks, as where Hartree–Fock would part the two spins further, or slide into another of the same symmetry. No solution's stability was tested, so one may be a saddle point, and too high. For each free atom, up to eight within 2 eV were run in every method. A d-block atom was also run from every high-spin filling of its s and d orbitals, and of their hybrids. Under about 100 eV, Hartree–Fock then made a like search of its own for the pair, and gives the lower of its two results. MP2 and CCSD(T) weren't run on that search's states.", "correlated_methods": "CCSD(T) is unrestricted MP2 in the triple-zeta basis, plus the difference between CCSD(T) and MP2 in the double-zeta one, without its highest empty orbitals. For the pair it's the lowest over the configurations that are lowest in r²SCAN, ωB97M-V or MP2. A run with an amplitude over 0.6 has broken down, and isn't counted, for the pair or for an atom. CCSD(T) also needs the same Hartree–Fock determinant in both bases. So under 100 eV it isn't given where a jump in the difference between their MP2 correlation energies suggests otherwise, as at about 0.2% of points. MP2 and CCSD(T) correlate the outer 38 of the 122 electrons, and are given only at distances where a gap still lies between those and the rest. In MP2 tests of four heavy pairs that freeze shallow shells, that raised the repulsion by up to 4% at 20 to 110 eV, and by up to 16% at a few eV.", "formulas": "ZBL, Kr–C and Molière aren't calculations of this pair. They're the general screened Coulomb formulas that simulators of sputtering and implantation use, with the last two on Firsov's screening length, as in SDTrimSP's manual (Mutzke et al., report IPP 2019-02).", "numerical_checks": "A sample of 89 pairs was searched again, about twice as widely. Atoms with open d shells are the hardest to search, and there is one such atom in 39 of those pairs, and two in 14. Of the sample's 1845 distances, the second search was over 0.05 eV lower at 5 (at worst by 0.08 eV, for Mg–La at 2.2 Å, or 4% of its energy of 2.11 eV), and the first at 4 (at worst by 0.12 eV, for Br–Zr at 2 Å, or 7.1% of its energy of -1.67 eV). At 24 test geometries of 12 pairs, a much finer grid, exact integrals on the same density, and dropping fewer nearly dependent functions each moved r²SCAN's repulsion by at most 0.004 eV, and at most 0.7%.", "lab_check": "This sort of pair hasn't been checked against measurements, which we have only for pairs of noble gases. Pairs of noble gases missed our check against 26 curves of 14 pairs, which were fitted to the scattering of fast beams between 1954 and 1974, and mostly come from one review (Leonas, Sov. Phys. Usp. 15, 266 (1973)). At the middles of those curves, from 0.4 to 78 eV, r²SCAN's closest approach is off by a mean 5.4% (the mark was 5%, the signed mean is +3.7% and the worst 13%), CCSD(T)'s by 5.4% and the ZBL formula's by 9.7%. In its changes between pairs, of a mean 0.61 Å, r²SCAN is off by 21% (the mark was a third), with the right sign in 219 of the 222 over 0.1 Å.", "doubts": ["All the methods lack spin–orbit coupling, which is strong in W. In rough tests of six pairs with W, Pt, Pb or Bi (smeared r²SCAN without spin, in the double-zeta basis), it raised the repulsion by 8 to 48% at 2 to 5 eV, and moved it by up to 5% near 35 eV, and by at most 0.6% over 200 eV. So the last few eV are probably too low, and the free atom's spin needn't be the real one's."], "free_atoms_in_r²SCAN": {"Cd": {"spin": 0, "highest_filled_level_eV": -5.84}, "W": {"spin": 6, "highest_filled_level_eV": -4.3}}, "energies_eV": [{"distance_Å": 0.4, "r²SCAN": 7929.3, "LDA": 7909.4, "PBE0": 7924.6, "ωB97M-V": 7928.9, "Hartree–Fock": 7937.3, "ZBL": 8686.2, "Kr–C": 7627.8, "Molière": 9206.1}, {"distance_Å": 0.45, "r²SCAN": 5470.6, "LDA": 5455.0, "PBE0": 5466.8, "ωB97M-V": 5470.0, "Hartree–Fock": 5474.6, "MP2": 5476.3, "CCSD(T)": 5476.2, "ZBL": 6125.1, "Kr–C": 5314.2, "Molière": 6665.4}, {"distance_Å": 0.5, "r²SCAN": 3875.5, "LDA": 3862.7, "PBE0": 3872.9, "ωB97M-V": 3875.5, "Hartree–Fock": 3879.9, "ZBL": 4418.4, "Kr–C": 3786.4, "Molière": 4899.0}, {"distance_Å": 0.6, "r²SCAN": 2099.9, "LDA": 2090.8, "PBE0": 2098.7, "ωB97M-V": 2100.7, "Hartree–Fock": 2104.6, "ZBL": 2423.6, "Kr–C": 2026.9, "Molière": 2732.8}, {"distance_Å": 0.7, "r²SCAN": 1202.6, "LDA": 1195.4, "PBE0": 1202.0, "ωB97M-V": 1203.5, "Hartree–Fock": 1208.8, "ZBL": 1401.6, "Kr–C": 1144.2, "Molière": 1571.1}, {"distance_Å": 0.8, "r²SCAN": 703.7, "LDA": 698.2, "PBE0": 703.5, "ωB97M-V": 704.6, "Hartree–Fock": 709.3, "ZBL": 843.2, "Kr–C": 670.8, "Molière": 922.5}, {"distance_Å": 0.9, "r²SCAN": 423.2, "LDA": 418.8, "PBE0": 423.1, "ωB97M-V": 423.8, "Hartree–Fock": 427.8, "MP2": 422.5, "CCSD(T)": 424.0, "ZBL": 523.5, "Kr–C": 404.0, "Molière": 550.4}, {"distance_Å": 1.0, "r²SCAN": 262.8, "LDA": 259.2, "PBE0": 262.8, "ωB97M-V": 263.2, "Hartree–Fock": 266.8, "MP2": 261.7, "CCSD(T)": 263.1, "ZBL": 333.8, "Kr–C": 248.2, "Molière": 332.5}, {"distance_Å": 1.1, "r²SCAN": 167.9, "LDA": 164.6, "PBE0": 168.0, "ωB97M-V": 168.1, "Hartree–Fock": 171.6, "MP2": 166.8, "CCSD(T)": 168.0, "ZBL": 217.9, "Kr–C": 154.7, "Molière": 202.9}, {"distance_Å": 1.2, "r²SCAN": 109.4, "LDA": 106.6, "PBE0": 109.5, "ωB97M-V": 109.7, "Hartree–Fock": 113.3, "MP2": 108.3, "CCSD(T)": 109.5, "ZBL": 145.3, "Kr–C": 97.55, "Molière": 124.9}, {"distance_Å": 1.3, "r²SCAN": 72.38, "LDA": 69.75, "PBE0": 72.59, "ωB97M-V": 72.66, "Hartree–Fock": 76.58, "MP2": 71.39, "CCSD(T)": 72.55, "ZBL": 98.7, "Kr–C": 62.05, "Molière": 77.36}, {"distance_Å": 1.4, "r²SCAN": 48.52, "LDA": 46.14, "PBE0": 48.81, "ωB97M-V": 48.86, "Hartree–Fock": 52.63, "MP2": 47.65, "CCSD(T)": 48.75, "ZBL": 68.23, "Kr–C": 39.75, "Molière": 48.22}, {"distance_Å": 1.5, "r²SCAN": 32.81, "LDA": 30.72, "PBE0": 33.19, "ωB97M-V": 33.25, "Hartree–Fock": 36.43, "MP2": 32.31, "CCSD(T)": 33.23, "ZBL": 47.91, "Kr–C": 25.61, "Molière": 30.21}, {"distance_Å": 1.6, "r²SCAN": 22.14, "LDA": 20.3, "PBE0": 22.54, "ωB97M-V": 22.6, "Hartree–Fock": 25.62, "MP2": 22.03, "CCSD(T)": 22.52, "ZBL": 34.12, "Kr–C": 16.58, "Molière": 19.01}, {"distance_Å": 1.8, "r²SCAN": 10.12, "LDA": 8.765, "PBE0": 10.39, "ωB97M-V": 10.42, "Hartree–Fock": 12.51, "MP2": 9.774, "CCSD(T)": 10.32, "ZBL": 17.93, "Kr–C": 7.036, "Molière": 7.615}, {"distance_Å": 2.0, "r²SCAN": 4.16, "LDA": 3.235, "PBE0": 4.38, "ωB97M-V": 4.49, "Hartree–Fock": 6.074, "MP2": 3.913, "CCSD(T)": 4.308, "ZBL": 9.792, "Kr–C": 3.024, "Molière": 3.088}, {"distance_Å": 2.2, "r²SCAN": 1.338, "LDA": 0.621, "PBE0": 1.51, "ωB97M-V": 1.618, "Hartree–Fock": 2.872, "MP2": 1.18, "CCSD(T)": 1.458, "ZBL": 5.505, "Kr–C": 1.313, "Molière": 1.265}, {"distance_Å": 2.4, "r²SCAN": 0.06, "LDA": -0.501, "PBE0": 0.196, "ωB97M-V": 0.297, "Hartree–Fock": 1.286, "MP2": -0.002, "CCSD(T)": 0.173, "ZBL": 3.162, "Kr–C": 0.575, "Molière": 0.522}, {"distance_Å": 2.6, "r²SCAN": -0.45, "LDA": -0.89, "PBE0": -0.339, "ωB97M-V": -0.247, "Hartree–Fock": 0.525, "MP2": -0.431, "CCSD(T)": -0.335, "ZBL": 1.845, "Kr–C": 0.254, "Molière": 0.217}], "closest_approach": {"about": "The turning point of a head-on collision with that energy in the centre-of-mass frame, by interpolating each method's energies.", "values": [{"energy_eV": 1, "distance_Å": {"r²SCAN": 2.239, "LDA": 2.158, "PBE0": 2.259, "ωB97M-V": 2.274, "Hartree–Fock": 2.459, "MP2": 2.221, "CCSD(T)": 2.254, "ZBL": 2.833, "Kr–C": 2.266, "Molière": 2.253}, "formulas'_errors_in_%_of_r²SCAN's_distance": {"ZBL": 26.5, "Kr–C": 1.2, "Molière": 0.6}, "of_the_methods_but_Hartree–Fock": {"spread_in_%_of_r²SCAN's_distance": 5.2, "against_ZBL": "all stop the atoms closer together"}}, {"energy_eV": 3, "distance_Å": {"r²SCAN": 2.065, "LDA": 2.013, "PBE0": 2.078, "ωB97M-V": 2.085, "Hartree–Fock": 2.189, "MP2": 2.051, "CCSD(T)": 2.074, "ZBL": 2.419, "Kr–C": 2.002, "Molière": 2.006}, "formulas'_errors_in_%_of_r²SCAN's_distance": {"ZBL": 17.2, "Kr–C": -3.0, "Molière": -2.8}, "of_the_methods_but_Hartree–Fock": {"spread_in_%_of_r²SCAN's_distance": 3.5, "against_ZBL": "all stop the atoms closer together"}}, {"energy_eV": 10, "distance_Å": {"r²SCAN": 1.803, "LDA": 1.77, "PBE0": 1.81, "ωB97M-V": 1.81, "Hartree–Fock": 1.862, "MP2": 1.795, "CCSD(T)": 1.808, "ZBL": 1.993, "Kr–C": 1.718, "Molière": 1.74}, "formulas'_errors_in_%_of_r²SCAN's_distance": {"ZBL": 10.5, "Kr–C": -4.7, "Molière": -3.5}, "of_the_methods_but_Hartree–Fock": {"spread_in_%_of_r²SCAN's_distance": 2.2, "against_ZBL": "all stop the atoms closer together"}}, {"energy_eV": 30, "distance_Å": {"r²SCAN": 1.523, "LDA": 1.506, "PBE0": 1.526, "ωB97M-V": 1.527, "Hartree–Fock": 1.555, "MP2": 1.519, "CCSD(T)": 1.526, "ZBL": 1.639, "Kr–C": 1.464, "Molière": 1.502}, "formulas'_errors_in_%_of_r²SCAN's_distance": {"ZBL": 7.6, "Kr–C": -3.9, "Molière": -1.4}, "of_the_methods_but_Hartree–Fock": {"spread_in_%_of_r²SCAN's_distance": 1.4, "against_ZBL": "all stop the atoms closer together"}}, {"energy_eV": 100, "distance_Å": {"r²SCAN": 1.221, "LDA": 1.215, "PBE0": 1.222, "ωB97M-V": 1.222, "Hartree–Fock": 1.231, "MP2": 1.219, "CCSD(T)": 1.222, "ZBL": 1.297, "Kr–C": 1.195, "Molière": 1.246}, "formulas'_errors_in_%_of_r²SCAN's_distance": {"ZBL": 6.1, "Kr–C": -2.2, "Molière": 2.0}, "of_the_methods_but_Hartree–Fock": {"spread_in_%_of_r²SCAN's_distance": 0.6, "against_ZBL": "all stop the atoms closer together"}}, {"energy_eV": 300, "distance_Å": {"r²SCAN": 0.972, "LDA": 0.969, "PBE0": 0.972, "ωB97M-V": 0.972, "Hartree–Fock": 0.974, "MP2": 0.971, "CCSD(T)": 0.972, "ZBL": 1.025, "Kr–C": 0.961, "Molière": 1.021}, "formulas'_errors_in_%_of_r²SCAN's_distance": {"ZBL": 5.5, "Kr–C": -1.1, "Molière": 5.1}, "of_the_methods_but_Hartree–Fock": {"spread_in_%_of_r²SCAN's_distance": 0.3, "against_ZBL": "all stop the atoms closer together"}}, {"energy_eV": 1000, "distance_Å": {"r²SCAN": 0.734, "LDA": 0.733, "PBE0": 0.734, "ωB97M-V": 0.734, "Hartree–Fock": 0.735, "ZBL": 0.766, "Kr–C": 0.725, "Molière": 0.785}, "formulas'_errors_in_%_of_r²SCAN's_distance": {"ZBL": 4.3, "Kr–C": -1.3, "Molière": 6.9}, "of_the_methods_but_Hartree–Fock": {"spread_in_%_of_r²SCAN's_distance": 0.2, "against_ZBL": "all stop the atoms closer together"}}, {"energy_eV": 3000, "distance_Å": {"r²SCAN": 0.54, "LDA": 0.54, "PBE0": 0.54, "ωB97M-V": 0.54, "Hartree–Fock": 0.54, "ZBL": 0.563, "Kr–C": 0.536, "Molière": 0.584}, "formulas'_errors_in_%_of_r²SCAN's_distance": {"ZBL": 4.3, "Kr–C": -0.8, "Molière": 8.0}, "of_the_methods_but_Hartree–Fock": {"spread_in_%_of_r²SCAN's_distance": 0.1, "against_ZBL": "all stop the atoms closer together"}}]}, "momentum_transfer_cross_section": {"about": "The classical scattering integral of 1 − cos θ over the impact area, at that energy in the centre-of-mass frame, by our own quadrature. A calculated curve counts only where it's positive, so the pair's attraction is left out. The nuclear stopping is the energy that the moving atom loses to one at rest, integrated over the impact area, and so is that area times half its loss in a head-on collision. It's for the elements' mean masses, and leaves out electronic stopping.", "values": [{"energy_eV": 100, "area_Å²": {"r²SCAN": 5.38, "LDA": 5.31, "PBE0": 5.39, "ωB97M-V": 5.39, "MP2": 5.35, "CCSD(T)": 5.39, "ZBL": 6.06, "Kr–C": 5.06, "Molière": 5.44}, "formulas'_errors_in_%_of_r²SCAN's_area": {"ZBL": 12.7, "Kr–C": -5.9, "Molière": 1.1}, "nuclear_stopping": {"Cd on W": {"energy_in_the_laboratory_eV": 161, "eV_Å²": {"r²SCAN": 408.0, "ZBL": 460.0}}, "W on Cd": {"energy_in_the_laboratory_eV": 264, "eV_Å²": {"r²SCAN": 668.0, "ZBL": 752.0}}}}, {"energy_eV": 300, "area_Å²": {"r²SCAN": 3.46, "LDA": 3.44, "PBE0": 3.46, "ωB97M-V": 3.46, "MP2": 3.45, "CCSD(T)": 3.46, "ZBL": 3.85, "Kr–C": 3.36, "Molière": 3.73}, "formulas'_errors_in_%_of_r²SCAN's_area": {"ZBL": 11.3, "Kr–C": -3.0, "Molière": 8.0}, "nuclear_stopping": {"Cd on W": {"energy_in_the_laboratory_eV": 483, "eV_Å²": {"r²SCAN": 787.0, "ZBL": 876.0}}, "W on Cd": {"energy_in_the_laboratory_eV": 791, "eV_Å²": {"r²SCAN": 1290.0, "ZBL": 1430.0}}}}, {"energy_eV": 1000, "area_Å²": {"r²SCAN": 2.02, "LDA": 2.01, "PBE0": 2.02, "ωB97M-V": 2.02, "ZBL": 2.21, "Kr–C": 1.98, "Molière": 2.29}, "formulas'_errors_in_%_of_r²SCAN's_area": {"ZBL": 9.6, "Kr–C": -2.1, "Molière": 13.4}, "nuclear_stopping": {"Cd on W": {"energy_in_the_laboratory_eV": 1611, "eV_Å²": {"r²SCAN": 1530.0, "ZBL": 1680.0}}, "W on Cd": {"energy_in_the_laboratory_eV": 2635, "eV_Å²": {"r²SCAN": 2500.0, "ZBL": 2740.0}}}}, {"energy_eV": 3000, "area_Å²": {"r²SCAN": 1.14, "LDA": 1.14, "PBE0": 1.14, "ωB97M-V": 1.14, "ZBL": 1.24, "Kr–C": 1.12, "Molière": 1.33}, "formulas'_errors_in_%_of_r²SCAN's_area": {"ZBL": 8.5, "Kr–C": -2.0, "Molière": 16.2}, "nuclear_stopping": {"Cd on W": {"energy_in_the_laboratory_eV": 4834, "eV_Å²": {"r²SCAN": 2600.0, "ZBL": 2820.0}}, "W on Cd": {"energy_in_the_laboratory_eV": 7906, "eV_Å²": {"r²SCAN": 4250.0, "ZBL": 4620.0}}}}]}, "electronic_states": {"about": "In r²SCAN. The screening is the energy as a share of the bare nuclei's repulsion. The spin is the excess of electrons with one spin over those with the other, or 2S. Where S² is well over S(S + 1), the determinant mixes several spin states, and its spin needn't be the true ground state's. Other methods' spins are given where their lowest configuration's differs. A dipole is positive if the second atom's end is. The next configuration's energy is over the lowest's, and is given only where one that was run lies within 1 eV. It has to differ in its numbers of σ, π, δ or φ electrons, or of doubly filled orbitals.", "values": [{"distance_Å": 0.4, "screening": 0.062, "electrons": "43 σ, 50 π, 24 δ, 5 φ", "spin": 2, "S²": 3.04, "highest_filled_level_eV": -4.92, "dipole_D": -0.45, "next_configuration_eV": 0.94, "starts_tried": 16}, {"distance_Å": 0.45, "screening": 0.0481, "electrons": "43 σ, 51 π, 24 δ, 4 φ", "spin": 2, "S²": 2.05, "highest_filled_level_eV": -4.27, "dipole_D": 1.62, "spin_in_other_methods": {"ωB97M-V": 0}, "next_configuration_eV": 0.23, "starts_tried": 16}, {"distance_Å": 0.5, "screening": 0.0379, "electrons": "43 σ, 51 π, 24 δ, 4 φ", "spin": 2, "S²": 2.01, "highest_filled_level_eV": -3.97, "dipole_D": 2.63, "spin_in_other_methods": {"ωB97M-V": 0}, "next_configuration_eV": 0.28, "starts_tried": 17}, {"distance_Å": 0.6, "screening": 0.0246, "electrons": "44 σ, 50 π, 24 δ, 4 φ", "spin": 4, "S²": 6.01, "highest_filled_level_eV": -4.17, "dipole_D": -0.96, "next_configuration_eV": 0.3, "starts_tried": 20}, {"distance_Å": 0.7, "screening": 0.0165, "electrons": "44 σ, 50 π, 24 δ, 4 φ", "spin": 2, "S²": 2.03, "highest_filled_level_eV": -4.59, "dipole_D": 3.72, "next_configuration_eV": 0.92, "starts_tried": 20}, {"distance_Å": 0.8, "screening": 0.011, "electrons": "44 σ, 50 π, 24 δ, 4 φ", "spin": 2, "S²": 2.02, "highest_filled_level_eV": -4.12, "dipole_D": 3.36, "spin_in_other_methods": {"Hartree–Fock": 4}, "next_configuration_eV": 0.59, "starts_tried": 18}, {"distance_Å": 0.9, "screening": 0.00745, "electrons": "44 σ, 50 π, 24 δ, 4 φ", "spin": 2, "S²": 2.02, "highest_filled_level_eV": -4.01, "dipole_D": 3.31, "spin_in_other_methods": {"Hartree–Fock": 4}, "next_configuration_eV": 0.36, "starts_tried": 21}, {"distance_Å": 1.0, "screening": 0.00514, "electrons": "44 σ, 50 π, 24 δ, 4 φ", "spin": 2, "S²": 2.02, "highest_filled_level_eV": -4.03, "dipole_D": 3.46, "spin_in_other_methods": {"Hartree–Fock": 4}, "next_configuration_eV": 0.13, "starts_tried": 21}, {"distance_Å": 1.1, "screening": 0.00361, "electrons": "45 σ, 50 π, 23 δ, 4 φ", "spin": 4, "S²": 6.01, "highest_filled_level_eV": -5.03, "dipole_D": 1.84, "spin_in_other_methods": {"LDA": 2, "PBE0": 2, "ωB97M-V": 2}, "next_configuration_eV": 0.15, "starts_tried": 22}, {"distance_Å": 1.2, "screening": 0.00257, "electrons": "45 σ, 50 π, 23 δ, 4 φ", "spin": 4, "S²": 6.01, "highest_filled_level_eV": -5.07, "dipole_D": 2.17, "next_configuration_eV": 0.51, "starts_tried": 19}, {"distance_Å": 1.3, "screening": 0.00184, "electrons": "45 σ, 50 π, 23 δ, 4 φ", "spin": 4, "S²": 6.0, "highest_filled_level_eV": -4.91, "dipole_D": 2.14, "next_configuration_eV": 0.95, "starts_tried": 19}, {"distance_Å": 1.4, "screening": 0.00133, "electrons": "45 σ, 50 π, 23 δ, 4 φ", "spin": 4, "S²": 6.01, "highest_filled_level_eV": -4.24, "dipole_D": 1.82, "spin_in_other_methods": {"Hartree–Fock": 6}, "next_configuration_eV": 0.42, "starts_tried": 22}, {"distance_Å": 1.5, "screening": 0.000962, "electrons": "45 σ, 51 π, 22 δ, 4 φ", "spin": 4, "S²": 6.19, "highest_filled_level_eV": -3.78, "dipole_D": 2.7, "spin_in_other_methods": {"Hartree–Fock": 6}, "next_configuration_eV": 0.18, "starts_tried": 23}, {"distance_Å": 1.6, "screening": 0.000693, "electrons": "45 σ, 51 π, 22 δ, 4 φ", "spin": 4, "S²": 6.15, "highest_filled_level_eV": -3.68, "dipole_D": 2.36, "spin_in_other_methods": {"Hartree–Fock": 6}, "next_configuration_eV": 0.35, "starts_tried": 19}, {"distance_Å": 1.8, "screening": 0.000356, "electrons": "46 σ, 50 π, 22 δ, 4 φ", "spin": 6, "S²": 12.02, "highest_filled_level_eV": -3.7, "dipole_D": 0.2, "spin_in_other_methods": {"LDA": 4, "ωB97M-V": 4}, "next_configuration_eV": 0.11, "starts_tried": 21}, {"distance_Å": 2.0, "screening": 0.000163, "electrons": "46 σ, 50 π, 22 δ, 4 φ", "spin": 6, "S²": 12.02, "highest_filled_level_eV": -3.99, "dipole_D": 0.42, "next_configuration_eV": 0.65, "starts_tried": 17}, {"distance_Å": 2.2, "screening": 5.76e-05, "electrons": "46 σ, 50 π, 22 δ, 4 φ", "spin": 6, "S²": 12.02, "highest_filled_level_eV": -4.14, "dipole_D": 0.47, "starts_tried": 17}, {"distance_Å": 2.4, "screening": 2.84e-06, "electrons": "46 σ, 50 π, 22 δ, 4 φ", "spin": 6, "S²": 12.02, "highest_filled_level_eV": -4.22, "dipole_D": 0.41, "starts_tried": 17}, {"distance_Å": 2.6, "screening": -2.29e-05, "electrons": "46 σ, 50 π, 22 δ, 4 φ", "spin": 6, "S²": 12.02, "highest_filled_level_eV": -4.27, "dipole_D": 0.3, "starts_tried": 17}]}, "convergence_with_the_basis": [{"distance_Å": 0.5, "r²SCAN_eV": {"double_zeta": 3910.5, "triple_zeta": 3875.5, "quadruple_zeta": 3865.0}, "triple_over_quadruple_in_%": 0.3}, {"distance_Å": 1.0, "r²SCAN_eV": {"double_zeta": 268.6, "triple_zeta": 262.8, "quadruple_zeta": 260.9}, "triple_over_quadruple_in_%": 0.7}, {"distance_Å": 1.5, "r²SCAN_eV": {"double_zeta": 33.42, "triple_zeta": 32.81, "quadruple_zeta": 32.57}, "triple_over_quadruple_in_%": 0.8}, {"distance_Å": 2.0, "r²SCAN_eV": {"double_zeta": 4.237, "triple_zeta": 4.16, "quadruple_zeta": 4.145}, "triple_over_quadruple_in_%": 0.4}], "against_VASP": {"about": "How close VASP's PAW files can come. These are other runs than those above: r²SCAN without spin and with Fermi smearing of 0.3 eV, for the pair and its atoms, so that both codes treat spin and occupations alike. The values are free energies. VASP had its PBE-made files, a cubic box of 11 Å and the stated cutoff. Its error is against PySCF with all electrons, and includes those of its frozen cores, its overlapping spheres, its cutoff and its box, and that of PySCF's basis. The box's reached 3.5% in tests with Cs, at 3 eV. VASP's error is given as a percentage only where the all-electron repulsion is over 3 eV. A null is a run that didn't converge or finish, as VASP's may not where its spheres overlap far.", "values": [{"distance_Å": 1.1, "all_electrons_eV": 165.3, "VASP_eV": {"Cd and W at 400 eV": 87.4, "Cd and W_sv at 400 eV": 169.2, "Cd_sv_GW and W_sv_GW at 900 eV": 181.1}, "error_in_%": {"Cd and W at 400 eV": -47.1, "Cd and W_sv at 400 eV": 2.4, "Cd_sv_GW and W_sv_GW at 900 eV": 9.6}}, {"distance_Å": 1.2, "all_electrons_eV": 107.0, "VASP_eV": {"Cd and W at 400 eV": 60.53, "Cd and W_sv at 400 eV": 111.9, "Cd_sv_GW and W_sv_GW at 900 eV": 115.1}, "error_in_%": {"Cd and W at 400 eV": -43.4, "Cd and W_sv at 400 eV": 4.6, "Cd_sv_GW and W_sv_GW at 900 eV": 7.6}}, {"distance_Å": 1.3, "all_electrons_eV": 70.09, "VASP_eV": {"Cd and W at 400 eV": 43.56, "Cd and W_sv at 400 eV": 74.31, "Cd_sv_GW and W_sv_GW at 900 eV": 73.73}, "error_in_%": {"Cd and W at 400 eV": -37.8, "Cd and W_sv at 400 eV": 6.0, "Cd_sv_GW and W_sv_GW at 900 eV": 5.2}}, {"distance_Å": 1.4, "all_electrons_eV": 46.34, "VASP_eV": {"Cd and W at 400 eV": 32.18, "Cd and W_sv at 400 eV": 49.57, "Cd_sv_GW and W_sv_GW at 900 eV": 47.88}, "error_in_%": {"Cd and W at 400 eV": -30.6, "Cd and W_sv at 400 eV": 7.0, "Cd_sv_GW and W_sv_GW at 900 eV": 3.3}}, {"distance_Å": 1.5, "all_electrons_eV": 30.75, "VASP_eV": {"Cd and W at 400 eV": 23.49, "Cd and W_sv at 400 eV": 33.16, "Cd_sv_GW and W_sv_GW at 900 eV": 31.44}, "error_in_%": {"Cd and W at 400 eV": -23.6, "Cd and W_sv at 400 eV": 7.8, "Cd_sv_GW and W_sv_GW at 900 eV": 2.2}}, {"distance_Å": 1.6, "all_electrons_eV": 20.37, "VASP_eV": {"Cd and W at 400 eV": 16.74, "Cd and W_sv at 400 eV": 22.13, "Cd_sv_GW and W_sv_GW at 900 eV": 20.7}, "error_in_%": {"Cd and W at 400 eV": -17.8, "Cd and W_sv at 400 eV": 8.6, "Cd_sv_GW and W_sv_GW at 900 eV": 1.6}}, {"distance_Å": 1.8, "all_electrons_eV": 8.612, "VASP_eV": {"Cd and W at 400 eV": 7.806, "Cd and W_sv at 400 eV": 9.43, "Cd_sv_GW and W_sv_GW at 900 eV": 8.693}, "error_in_%": {"Cd and W at 400 eV": -9.4, "Cd and W_sv at 400 eV": 9.5, "Cd_sv_GW and W_sv_GW at 900 eV": 0.9}}, {"distance_Å": 2.0, "all_electrons_eV": 3.171, "VASP_eV": {"Cd and W at 400 eV": 3.046, "Cd and W_sv at 400 eV": 3.485, "Cd_sv_GW and W_sv_GW at 900 eV": 3.181}, "error_in_%": {"Cd and W at 400 eV": -3.9, "Cd and W_sv at 400 eV": 9.9, "Cd_sv_GW and W_sv_GW at 900 eV": 0.3}}, {"distance_Å": 2.2, "all_electrons_eV": 0.709, "VASP_eV": {"Cd and W at 400 eV": 0.71, "Cd and W_sv at 400 eV": 0.83, "Cd_sv_GW and W_sv_GW at 900 eV": 0.712}}, {"distance_Å": 2.4, "all_electrons_eV": -0.322, "VASP_eV": {"Cd and W at 400 eV": -0.312, "Cd and W_sv at 400 eV": -0.264, "Cd_sv_GW and W_sv_GW at 900 eV": -0.315}}]}, "run_times": ["a free atom's levels in PySCF, in r²SCAN and then Hartree–Fock, to choose its frozen core, 2 runs (1 atoms): 3 to 18 s each on 16 vCPUs (AMD EPYC).", "all-electron runs of a free atom in PySCF: a search of its configurations in r²SCAN, and then LDA, PBE0, ωB97M-V, Hartree–Fock, MP2 and CCSD(T), 2 runs (1 atoms): 19 to 366 s each on 16 vCPUs (Intel Xeon).", "all-electron runs of the pair at each distance in PySCF: a search of its configurations in r²SCAN, and then LDA, PBE0, ωB97M-V, Hartree–Fock, MP2 and CCSD(T) (2 atoms): 10,025 s on 32 vCPUs (AMD EPYC).", "a search of the pair's configurations, in all-electron Hartree–Fock in PySCF (2 atoms): 4,403 s on 32 vCPUs (Intel Xeon).", "all-electron runs of a free atom in PySCF, from each high-spin filling of its s and d orbitals: r²SCAN, LDA, PBE0, ωB97M-V, Hartree–Fock, MP2 and CCSD(T) (1 atoms): 236 s on 16 vCPUs (Intel Xeon).", "all-electron r²SCAN single points without spin in PySCF, of the pair and its atoms (2 atoms): 415 s on 16 vCPUs (Intel Xeon)."]}